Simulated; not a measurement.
{"formula": "LiCuCl4", "space_group": "P2_1/c", "property": "band gap", "method": {"name": "HSE06, without phonons or spin–orbit coupling, but for the values that name the coupling", "program": "dft", "known_error": "In our one test on a compound with trivalent Cu, Ag or Au, the mixed-valent AgO, HSE06's gap was a few tenths of an eV narrower than the measured one, though it often overstates other metals' gaps between d levels."}, "notes": ["If this gap lies between the filled and the empty d levels of Cu, HSE06 may overstate it, since in pyrite it sets such levels over 1 eV farther apart than GW does (Zhang and Jiang, 2021, Front. Chem. 9, 747972).", "HSE06's band edges were sought on its k-mesh, at points where the ground state's bands lie at or near their edges, and where its own levels pointed to a narrower gap. So a place that symmetry doesn't fix is usually taken from those bands, and is only rough.", "Coordinates of k are in the reciprocal axes of the conventional cell."], "structure": {"cell": {"a": 6.018, "b": 3.692, "c": 12.315, "beta": 117.05}, "sites": [["Li", "2a", 0, 0, 0], ["Cu", "2d", 0.5, 0, 0.5], ["Cl", "4e", 0.2114, 0.1442, 0.8693], ["Cl", "4e", 0.3083, 0.4991, 0.1131]], "relaxed_in": "r²SCAN+rVV10", "starting_structure": "a calculated one from the Alexandria database"}, "values": {"band_gap_eV": 1.56, "gap_type": "indirect", "valence_top_at": "Γ", "conduction_bottom_at": "zone-boundary point k = (0.5, 0, 0)", "least_direct_gap_eV": 1.66, "least_direct_gap_at": "near k = (0.5, 0.08, 0)", "band_gap_with_spin_orbit_eV": 1.55}, "ground_state": {"method": "r²SCAN+rVV10", "program": "dft", "energy_above_hull_meV_per_atom": 43, "band_gap_eV": 0.73, "magnetic_order": "none"}, "notes_on_the_results": {"notes": ["The gap with spin–orbit coupling is HSE06's, less the 0.01 eV that the coupling takes from the gap in r²SCAN on this structure.", "In hindsight, the test on AgO probably shows no error of HSE06's."]}, "run_times": {"this_property": ["HSE06 single point with band energies (12 atoms, 72 k-points, bands at 8 k-points): 38 s on 16 vCPUs (Intel Xeon).", "r²SCAN single point, 2 runs (12 atoms): 13 s (40 k-points) and 22 s (160 k-points) on 4 vCPUs (Intel Xeon).", "r²SCAN single point with band energies, 2 runs (12 atoms, 100 k-points): 5 s (bands at 170 k-points) and 8 s (bands at 55 k-points) on 16 vCPUs.", "r²SCAN+SOC single point with band energies (12 atoms, 72 k-points, with a search for the band edges over many further k-points): 20 s on 16 vCPUs (Intel Xeon).", "Together these used 21 vCPU-minutes.", "Of these, the runs added for a study of the band edges with spin–orbit coupling (methods run: r²SCAN, r²SCAN+SOC) used 11 vCPU-minutes.", "A calculation may also rest on runs that weren't added for it."]}}